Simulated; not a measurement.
{"formula": "Ra3Fe2AmO9", "space_group": "P-3m1", "property": "relaxed structure and formation energy", "method": {"name": "r²SCAN+U (U = 2.5 eV on Fe)", "program": "dft", "known_error": "On oxides and halides with a U in our tests, it missed measured formation enthalpies by 0.03 eV per atom and volumes by 1% on average."}, "notes": ["DFT took every step of the relaxation. No distortion of lower symmetry was looked for, except any that an order of spins or orbitals brings, so the crystal may be unstable against one.", "The values with spin–orbit coupling rest on a further run, with no atom moved and the spins started along c. All the others leave it out. With Pa to Cm we haven't tested the coupling's effect on the formation energy against measurement, and it can differ much between functionals and between programs.", "The hull is built from a list of measured and predicted phases of these elements, in the same method. Most of those were relaxed by a learned potential and then loosely by DFT, which in a few left the potential's cell as it was.", "The energies of the metals with a U, and of O₂, F₂ and Cl₂, each have a shift that is fitted to measured formation enthalpies.", "The density takes Am's mass number as 243.", "A label such as Ra1 counts that element's sites, in the structure's order.", "Our list of phases has no other structure of this formula, so none was compared.", "Nearly all the compounds of Am and Ra from which the hull is built are copies of like elements' compounds, so a missing competing phase is likelier than usual.", "A partly filled 5f shell has several states in r²SCAN, and a calculation can end in one that is up to 0.1 eV per atom above the lowest, with another gap and another ranking of the magnetic orders. In our tests against measurement, r²SCAN bound trivalent americium too weakly, by about 0.8 eV for each Am atom, and tetravalent by 0.4. So it can make americium divalent where it really isn't.", "The moments on americium are the spins alone, without the orbital moment. In trivalent americium, the usual kind, the orbital moment cancels the spin, so americium may really have no moment.", "Radium and americium have no stable isotopes, so this crystal is radioactive.", "Its gap is called direct or indirect in the zone of the magnetic cell, which is twice as large as the crystal's primitive cell and folds its bands. r²SCAN puts the filled 5f levels of americium too high and the empty ones too low, so the real gap may be much wider than r²SCAN's, as it was by 1.5 to 2 eV in our tests of three dioxides.", "r²SCAN+U can choose the wrong magnetic order, or give one to a crystal that really has none."], "caution": "Some of these results are doubtful; see the notes after them.", "structure": {"cell": {"a": 5.875, "c": 7.233}, "sites": [["Ra", "1a", 0, 0, 0], ["Ra", "2d", "1/3", "2/3", 0.3253], ["Fe", "2d", "1/3", "2/3", 0.8568], ["Am", "1b", 0, 0, 0.5], ["O", "3e", 0.5, 0, 0], ["O", "6i", 0.1674, 0.8326, 0.6676]], "relaxed_in": "r²SCAN+U (U = 2.5 eV on Fe)", "before_relaxation": {"source": "a guess, made by putting other elements into another crystal's structure, with its cell estimated from like compounds, by learned potentials and a fit to DFT's volumes", "space_group": "P-3m1", "cell": {"a": 5.842, "c": 7.222}, "sites": [["Ra", "1a", 0, 0, 0], ["Ra", "2d", "1/3", "2/3", 0.3169], ["Fe", "2d", "1/3", "2/3", 0.8433], ["Am", "1b", 0, 0, 0.5], ["O", "3e", 0.5, 0, 0], ["O", "6i", 0.1775, 0.8225, 0.6854]]}}, "values": {"formation_energy_eV_per_atom": -2.455, "energy_above_hull_meV_per_atom": 31, "band_gap_eV": 0.42, "gap_is_direct": false, "least_direct_gap_eV": 0.45, "density_g_per_cm3": 9.04, "volume_Å3_per_atom": 14.41, "magnetic_order": "antiferromagnetic", "kind_of_order_is_decided_in_this_method": true, "net_moment_μB_per_formula_unit": 0.0, "formation_energy_with_spin_orbit_eV_per_atom": -2.507, "band_gap_with_spin_orbit_eV": 0.51, "dimensions_of_bonding": 3, "is_polar": false, "nearest_neighbours_Å": {"Fe–O": 1.99, "Am–O": 2.09, "Ra–O": 2.9}, "neighbours": {"Ra1": "12 O (6 at 2.94 and 6 at 2.95 Å) [RaO₁₂ cuboctahedron]", "Ra2": "12 O (3 at 2.90, 6 at 2.94 and 3 at 3.00 Å) [RaO₁₂ cuboctahedron]", "Fe": "6 O (3 at 1.99 and 3 at 2.17 Å) [FeO₆ octahedron, angles 85 to 95°]", "Am": "6 O at 2.09 Å [AmO₆ octahedron]", "O1": "2 Fe at 1.99 Å (180° apart) and 4 Ra (2 at 2.90 and 2 at 2.94 Å)", "O2": "1 Am at 2.09 Å, 1 Fe at 2.17 Å and 4 Ra (2 at 2.94, 1 at 2.95 and 1 at 3.00 Å)"}, "shortest_distances_of_other_pairs_Å": {"Ra–Fe": 3.39, "Ra–Am": 3.62, "Fe–Fe": 3.97}, "lowest_mixture_of_other_formulas": [{"formula": "Ra2FeAmO6", "space_group": "Fm-3m", "share_of_atoms": 0.667, "formation_energy_eV_per_atom": -2.666, "structure_is_by_analogy": true}, {"formula": "RaFeO3", "space_group": "R3m", "share_of_atoms": 0.333, "formation_energy_eV_per_atom": -2.126, "structure_is_by_analogy": true}], "energy_above_that_mixture_meV_per_atom": 31}, "notes_on_the_results": {"notes": ["Through its 12 O, Ra1 shares faces with 6 Ra, 6 Fe and 2 Am, and corners with 12 Ra. Through its 12 O, Ra2 shares faces with 6 Ra, 5 Fe and 3 Am, and corners with 12 Ra. Through its 6 O, Fe shares faces with 8 Ra, and corners with 3 Fe (Fe–O–Fe 180°) and 3 Am. Through its 6 O, Am shares faces with 8 Ra, and corners with 6 Fe.", "The formation energy is relative to bcc Ra, Fe's fitted energy, distorted double hcp Am (antiferromagnetic in r²SCAN, unlike the real metal) and O₂'s fitted energy.", "The relaxed crystal is itself among the listed phases, one built by analogy with a form of Ba₃CeFe₂O₉.", "Occupations of the d shells' natural orbitals, out of 1 for each spin, with U = 2.5 eV on Fe: Fe, majority 1.00 × 3, 0.98 × 2 and minority 0.27 × 2, 0.11 × 3.", "The electrons with a U may settle in several states, and this is the lowest that a search found in this cell.", "Spin–orbit coupling changes the gap by at most a third, and on average narrows the direct gaps by under a third of the least one, so the bands are taken not to be inverted by it. Its band edges weren't searched for again with spin–orbit coupling, so its gap with that may be too wide."]}, "run_times": {"relaxation_and_ground_state": ["r²SCAN+U single point, 14 runs (spin-polarised): from 49 s to 3.1 min (both of those: 15 atoms, 100 k-points, light settings) on 4 vCPUs (Intel Xeon), summing to 20 min.", "r²SCAN+U single point, 24 runs (spin-polarised): from 19 s (30 atoms, 50 k-points, light settings) to 4.3 min (60 atoms, 48 k-points, light settings) on 16 vCPUs, summing to 28 min.", "r²SCAN+U search for the lowest filling of the orbitals, 2 runs (spin-polarised, light settings): 52 s (15 atoms, 18 k-points) and 55 s (30 atoms, 9 k-points) on 4 vCPUs (Intel Xeon).", "r²SCAN+U relaxation, 4 runs (spin-polarised): from 2.5 min (15 atoms, 240 k-points, 8 steps) to 7.1 min (30 atoms, 144 k-points, 9 steps) on 16 vCPUs (Intel Xeon), summing to 21 min.", "r²SCAN+U single point with band energies, 3 runs (30 atoms, spin-polarised): from 38 s (36 k-points, bands at 11 k-points) to 1.8 min (144 k-points, bands at 35 k-points) on 16 vCPUs (Intel Xeon), summing to 4.1 min.", "r²SCAN+U+SOC single point with band energies (30 atoms, 36 k-points, bands at 11 k-points): 5.0 min on 16 vCPUs (AMD EPYC).", "Together these used 17 vCPU-hours."]}}